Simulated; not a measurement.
{"formula": "Li2ScO2F", "space_group": "Pmmn", "property": "refractive index and optical absorption", "method": {"name": "r²SCAN by independent particles, moved to HSE06's gap, without excitons, local fields, phonons or spin–orbit coupling", "program": "dft", "known_error": "In our tests on 54 crystals with direct gaps over 1.2 eV, it missed the refractive index measured below the gap by 3% on average, while Abbe numbers were about a quarter too high, and absorption near the edge was often only half the measured."}, "notes": ["The onsets share the error of HSE06's gap. In our tests on 19 crystals other than halides to which it gave over 6 eV, HSE06 missed the measured gap, mostly an edge of absorption, by 0.65 eV on average, and was usually too narrow.", "The remaining notes are on the crystal's structure and ground state.", "The gap in r²SCAN is typically 20 to 30% too narrow, by our tests."], "structure": {"origin_choice": 2, "cell": {"a": 3.065, "b": 4.119, "c": 9.089}, "sites": [["Li", "2a", 0.25, 0.25, 0.0814], ["Li", "2a", 0.25, 0.25, 0.7831], ["Sc", "2a", 0.25, 0.25, 0.3951], ["O", "2b", 0.25, 0.75, 0.433], ["O", "2b", 0.25, 0.75, 0.7532], ["F", "2b", 0.25, 0.75, 0.0778]], "relaxed_in": "r²SCAN", "starting_structure": "a calculated one, made by putting other elements into a structure from the Materials Project or the Crystallography Open Database and relaxing it with the learned potential PET-OMat"}, "values": {"refractive_index_at_long_wavelengths": 1.76, "electronic_permittivity": 3.09, "refractive_index_at_589_nm": 1.78, "refractive_index_at_589_nm_by_polarisation": {"along a": 1.81, "along b": 1.77, "along c": 1.76}, "birefringence_at_long_wavelengths": 0.052, "birefringence_at_589_nm": 0.056, "abbe_number": 48, "onset_of_direct_absorption_at_1_per_μm_eV": 6.58, "onset_above_band_gap_eV": 0.39, "onset_of_direct_absorption_at_10_per_μm_eV": 6.86, "direct_absorption_at_589_nm_per_μm": 0, "efficiency_of_an_ideal_solar_cell_0.5_μm_thick_by_direct_absorption_percent": 0.0}, "ground_state": {"method": "r²SCAN", "program": "dft", "energy_above_hull_meV_per_atom": 35, "magnetic_order": "none"}, "notes_on_the_results": {"notes": ["Every transition is moved up by 1.25 eV, which makes the least direct gap 6.20 eV, as in HSE06. That is also its band gap, to within 0.02 eV.", "The transition across r²SCAN's least direct gap, at Γ, is forbidden or nearly so: its Kane energy 2|p|²/m is under 0.01 eV. The first transition at that point whose mean Kane energy is 1 eV or more lies 0.63 eV higher.", "Direct absorption that is under 1 per μm, but can still matter in a thick piece, begins at the least direct gap of 6.20 eV.", "Some polarisation reaches 1 per μm at 6.56 eV, and at 6.67 eV all of them do, a spread of 0.12 eV. By axis, it is first reached at 6.60 eV along a, 6.56 eV along b and 6.67 eV along c.", "Up to 13 eV, the mean ε₂, smoothed by 0.1 eV, has peaks of 3.6 at 7.2 eV, 3.3 at 8.4 eV and 5.7 at 10.7 eV."]}, "run_times": {"this_property": ["HSE06 single point with band energies (12 atoms, 64 k-points, bands at 2 k-points): 19 s on 16 vCPUs (Intel Xeon).", "r²SCAN single point with independent-particle optics (12 atoms, 140 k-points, 70-point k-mesh for the optics, 76 bands, k·p interpolation between the k-points): 48 s on 4 vCPUs (Intel Xeon).", "r²SCAN single point with independent-particle optics (12 atoms, 140 k-points, 1 k-point for the optics, 30 empty bands): 14 s on 4 vCPUs (Intel Xeon).", "Together these used 9.2 vCPU-minutes."]}}